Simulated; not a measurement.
{"formula": "CsKLi2Se2", "space_group": "P4mm", "property": "relaxed structure and formation energy", "method": {"name": "r²SCAN+rVV10", "program": "dft"}, "notes": ["A learned potential took the relaxation's first steps, and DFT finished it. No distortion of lower symmetry was looked for, except any that an order of spins or orbitals brings, so the crystal may be unstable against one.", "The hull is built from a list of measured and predicted phases of these elements, in the same method. Most of those were relaxed by a learned potential and then loosely by DFT, which in a few left the potential's cell as it was.", "A label such as Se1 counts that element's sites, in the structure's order.", "The formation energy is relative to bcc Cs, bcc K, bcc Li and trigonal Se.", "Our list of phases has no other structure of this formula, so none was compared.", "The gap in r²SCAN+rVV10 is typically 20 to 30% too narrow, by our tests."], "values": {"formation_energy_eV_per_atom": -1.391, "energy_above_hull_meV_per_atom": 19, "cohesive_energy_eV_per_atom": 3.12, "band_gap_eV": 2.79, "gap_is_direct": false, "least_direct_gap_eV": 2.87, "density_g_per_cm3": 3.55, "volume_Å3_per_atom": 26.78, "magnetic_order": "none", "dimensions_of_bonding": 3, "is_polar": true, "nearest_neighbours_Å": {"Li–Se": 2.62, "K–Li": 3.3, "Cs–Se": 3.54}, "neighbours": {"Cs": "5 Se (4 at 3.54 and 1 at 3.60 Å), 4 Li at 3.59 Å and 4 K at 4.14 Å [1 more Se at 4.19 Å]", "K": "4 Li at 3.30 Å, 6 Se (4 at 3.36, 1 at 3.70 and 1 at 4.09 Å) and 4 Cs at 4.14 Å", "Li": "4 Se (2 at 2.62 and 2 at 2.67 Å), 4 Li at 3.21 Å and 2 K at 3.30 Å [LiSe₄ tetrahedron, angles 105 to 120°]", "Se1": "4 Li at 2.67 Å, 4 K at 3.36 Å and 1 Cs at 3.60 Å", "Se2": "4 Li at 2.62 Å, 4 Cs at 3.54 Å and 2 K at 3.70 and 4.09 Å"}, "lowest_mixture_of_other_formulas": [{"formula": "CsLiSe", "space_group": "P4/nmm", "share_of_atoms": 0.5, "formation_energy_eV_per_atom": -1.406, "structure_is_by_analogy": true}, {"formula": "KLiSe", "space_group": "P4/nmm", "share_of_atoms": 0.5, "formation_energy_eV_per_atom": -1.415, "structure_is_from": "the Materials Project"}], "energy_above_that_mixture_meV_per_atom": 19}, "structure": {"cell": {"a": 4.542, "c": 7.788}, "sites": [["Cs", "1a", 0, 0, 0], ["K", "1b", 0.5, 0.5, 0.3352], ["Li", "2c", 0.5, 0, 0.6432], ["Se", "1a", 0, 0, 0.4619], ["Se", "1b", 0.5, 0.5, 0.8102]], "relaxed_in": "r²SCAN+rVV10", "before_relaxation": {"source": "a calculated one from the Open Quantum Materials Database", "space_group": "P4mm", "cell": {"a": 4.576, "c": 7.81}, "sites": [["Cs", "1a", 0, 0, 0], ["K", "1b", 0.5, 0.5, 0.3381], ["Li", "2c", 0.5, 0, 0.6456], ["Se", "1a", 0, 0, 0.4638], ["Se", "1b", 0.5, 0.5, 0.8132]]}}, "notes_on_the_results": {"notes": ["Through its 4 Se, Li shares edges with 4 Li, and corners with 4 Li (Li–Se–Li 116 to 120°). That count leaves out Cs and K.", "No moments survive from a start with parallel spins.", "The band gap is indirect, from Z to Γ. The least direct gap lies at Γ."], "on_the_method": {"known_error": "On compounds with a large volume per atom in our tests, it missed measured formation enthalpies by 0.06 eV per atom and volumes by 1.7% on average. Its competing phases and elements may have used any of our builds. Put on one zero, their energies agreed within 0.13 meV per atom in nine of ten, but about one magnetic run in fifty ended in another state."}}, "run_times": {"relaxation_and_ground_state": ["The learned potential PET-MAD, first guess at the structure, which DFT may not use (6 atoms): 15 s on 4 vCPUs (AMD EPYC).", "r²SCAN+rVV10 single point, 2 runs (6 atoms): 11 s (75 k-points, spin-polarised) and 13 s (256 k-points) on 4 vCPUs (Intel Xeon).", "r²SCAN+rVV10 relaxation (6 atoms, 75 k-points, 5 steps): 11 s on 4 vCPUs (Intel Xeon).", "r²SCAN+rVV10 single point with band energies, 2 runs (6 atoms, 75 k-points): 7 s (bands at 11 k-points) and 13 s (bands at 63 k-points) on 4 vCPUs (Intel Xeon).", "Together these used 4.7 vCPU-minutes."]}}